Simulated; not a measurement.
{"formula": "FrV(SO4)2", "space_group": "P-3", "property": "magnetic ordering temperature, exchange couplings and magnons", "method": {"name": "r²SCAN+U (U = 1 eV on V) fit to collinear orders' energies, with a classical Monte Carlo", "program": "The DFT code and UppASD 6.0.2", "known_error": "On oxides and fluorides with a U it was mostly too low, and came within a quarter of the measured ordering temperature for 7 of 9 in our first test but only 1 of 11 in a second, where it gave 0.1 to 2 times the measured one, and it was far too high for a ferromagnetic iodide."}, "notes": ["These values belong to the calculated collinear order, which may well not be the real one, and another order would have others.", "The couplings are from the energies of collinear orders, with the relaxed crystal held. 6 runs were made, in cells of up to 24 atoms. The k-meshes have 24 to 36 points.", "The Curie–Weiss temperature is much rougher than an ordering temperature, and can have the wrong sign where couplings compete.", "A coupling's neighbours are the number of such pairs that an atom of its first site has, on average.", "With the same couplings, quantum spins S would have mean-field and Curie–Weiss temperatures (S + 1)/S times as large as these classical ones.", "With a U the couplings and magnons may still be too strong. Classical spins order too low, which can hide that in the temperature.", "The values leave out spin–orbit coupling.", "The remaining notes are on the crystal's structure and ground state.", "Nearly all the compounds of Fr from which the hull is built are copies of like elements' compounds, so a missing competing phase is likelier than usual.", "In our tests on oxides, the gap in r²SCAN with a U missed measured ones by 0.5 eV on average, and was about as often too wide as too narrow.", "r²SCAN+U can choose the wrong magnetic order, or give one to a crystal that really has none."], "caution": "Some of these results are doubtful; see the notes after them.", "structure": {"cell": {"a": 4.91, "c": 9.076}, "sites": [["Fr", "1a", 0, 0, 0], ["V", "1b", 0, 0, 0.5], ["S", "2d", "1/3", "2/3", 0.3156], ["O", "2d", "1/3", "2/3", 0.1554], ["O", "6g", 0.0726, 0.3618, 0.3704]], "relaxed_in": "r²SCAN+U (U = 1 eV on V)", "starting_structure": "a guess, made by putting other elements into another crystal's structure, with its cell estimated from like compounds, by learned potentials and a fit to DFT's volumes"}, "values": {"curie_temperature_K": 2.1, "mean_field_temperature_K": 4.4, "curie_weiss_temperature_K": 4.4, "model_keeps_the_order": true, "magnon_bandwidth_meV": 1.7, "mean_spins_with_what_they_induce_μB": {"V": 2.0}, "chief_couplings": [{"pair": "V–V", "distance_Å": 4.91, "neighbours": 6, "J_meV": 0.19}]}, "ground_state": {"method": "r²SCAN+U", "program": "dft", "energy_above_hull_meV_per_atom": 0, "magnetic_order": "ferromagnetic", "kind_of_order_is_decided_in_this_method": false}, "notes_on_the_results": {"notes": ["They are fitted to E = −Σ J e·e over pairs of unit vectors, so a positive J favours parallel spins. There are 2 couplings, out to 9.1 Å, which take in those of longer bonds. Of the couplings, 1 is too small to tell from none, and taken as none. The fit has no separate term for one bond within that reach, at 8.50 Å, so its coupling is either missing or taken in by others. The fit misses the energies by 0.00 meV per spin, where those energies span 0.76 meV per spin.", "All of one atom's couplings add up to: V +1.13 meV.", "In the model this order is stable against every small turn, so no spiral, canting or other order lies lower.", "In one direction its order has next to no stiffness, since its layers or chains are hardly coupled or since couplings cancel, and a lone layer or chain of such spins never quite orders. So the Monte Carlo's figure is only an estimate: the temperature at which the order spreads across the finite sample that was simulated, or across one of its layers. Whether and where the real crystal orders would depend on its anisotropy and on quantum fluctuations, which are left out.", "The magnons are from linear spin-wave theory without anisotropy, and some spins twist almost freely, at least in one direction, so no stiffness is given for the long waves.", "The remaining notes are on the crystal's structure and ground state.", "The magnetic order is undecided, since the lowest states are too close to rank with confidence."]}, "run_times": {"this_property": ["r²SCAN+U single point, 4 runs (24 atoms, spin-polarised): from 12 s (24 k-points) to 40 s (36 k-points) on 16 vCPUs, summing to 1.8 min.", "r²SCAN+U single point, 2 runs (24 atoms, 36 k-points, spin-polarised): 47 to 55 s each on 4 vCPUs (Intel Xeon).", "UppASD, classical Heisenberg Monte Carlo temperature scan with the model's ground state and spin waves (1 spin and 3 couplings per cell, supercells of some thousands of spins): 16 s on 16 vCPUs (Intel Xeon).", "Together these used 40 vCPU-minutes."]}}